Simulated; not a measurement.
{"formula": "Rb2Bi(IO3)5", "space_group": "Aem2", "property": "refractive index and optical absorption", "method": {"name": "r²SCAN by independent particles, moved to HSE06's gap, without excitons, local fields, phonons or spin–orbit coupling", "program": "dft", "known_error": "In our tests on 54 crystals with direct gaps over 1.2 eV, it missed the refractive index measured below the gap by 3% on average, while Abbe numbers were about a quarter too high, and absorption near the edge was often only half the measured."}, "notes": ["If p, d or f levels of Bi and I form a band edge, spin–orbit coupling mixes them, which can brighten a weak or forbidden transition, though not one that parity forbids, and can shrink the spread between polarisations.", "The onsets share the error of HSE06's gap. In our tests on 56 compounds of Tl, Pb or Bi, HSE06 without spin–orbit coupling missed the measured gap by 0.5 eV on average, and was usually too wide.", "Coordinates of k are in the reciprocal axes of the conventional cell.", "The remaining notes are on the crystal's structure and ground state.", "With spin–orbit coupling a gap in r²SCAN is usually too narrow, so it needn't be nearer the real one than the gap without."], "caution": "Some of these results are doubtful; see the notes after them.", "structure": {"cell": {"a": 8.251, "b": 23.518, "c": 8.299}, "sites": [["Rb", "4a", 0, 0, 0], ["Rb", "4c", 0.4777, 0.25, 0.0111], ["Bi", "4b", 0.5, 0, 0.4098], ["I", "4c", 0.0565, 0.25, 0.4608], ["I", "8d", 0.2394, 0.134, 0.7696], ["I", "8d", 0.2708, 0.1065, 0.2589], ["O", "4c", 0.0984, 0.25, 0.677], ["O", "8d", 0.0658, 0.0813, 0.2434], ["O", "8d", 0.1868, 0.1647, 0.9635], ["O", "8d", 0.1947, 0.1929, 0.4072], ["O", "8d", 0.2832, 0.0619, 0.8388], ["O", "8d", 0.3141, 0.0816, 0.464], ["O", "8d", 0.3788, 0.0425, 0.1773], ["O", "8d", 0.4416, 0.1632, 0.7517]], "relaxed_in": "r²SCAN", "starting_structure": "a measured one from the Crystallography Open Database"}, "values": {"refractive_index_at_long_wavelengths": 1.98, "electronic_permittivity": 3.9, "refractive_index_at_589_nm": 2.03, "refractive_index_at_589_nm_by_polarisation": {"along a": 2.03, "along b": 2.06, "along c": 2.01}, "birefringence_at_long_wavelengths": 0.044, "birefringence_at_589_nm": 0.049, "abbe_number": 23, "onset_of_direct_absorption_at_1_per_μm_eV": 4.4, "onset_above_band_gap_eV": 0.12, "onset_of_direct_absorption_at_10_per_μm_eV": 4.67, "direct_absorption_at_589_nm_per_μm": 0, "efficiency_of_an_ideal_solar_cell_0.5_μm_thick_by_direct_absorption_percent": 0.0}, "ground_state": {"method": "r²SCAN", "program": "dft", "energy_above_hull_meV_per_atom": 0, "magnetic_order": "none"}, "notes_on_the_results": {"notes": ["Every transition is moved up by 0.85 eV, which makes the least direct gap 4.31 eV, as in HSE06. The band gap in HSE06 is 4.29 eV, and without phonons nothing is absorbed between the two.", "The transition across r²SCAN's least direct gap, at a point near k = (0, 0.22, 0), is weak: its Kane energy 2|p|²/m is 0.06 eV, as a mean over polarisations (0.19 along a, 0.00 along b and 0.00 along c). The first transition at that point whose mean Kane energy is 1 eV or more lies 0.31 eV higher.", "Some polarisation reaches 1 per μm at 4.35 eV, and at 4.51 eV all of them do, a spread of 0.16 eV. By axis, it is first reached at 4.35 eV along a, 4.51 eV along b and 4.43 eV along c.", "Up to 11 eV, the mean ε₂, smoothed by 0.1 eV, has a peak of 5.2 at 6.5 eV.", "Spin–orbit coupling, which is left out, narrows the least direct gap by 0.36 eV, and may move the onsets by as much.", "The remaining notes are on the crystal's structure and ground state.", "The ground state's band edges weren't searched for again with spin–orbit coupling, so its gap with that may be too wide.", "Without spin–orbit coupling, a wide gap in r²SCAN of an oxide of Bi is typically within about 10% of the measured edge of absorption."]}, "run_times": {"this_property": ["HSE06 single point with band energies (46 atoms, 15 k-points, bands at 6 k-points): 2.6 min on 32 vCPUs (Intel Xeon).", "r²SCAN single point with independent-particle optics (46 atoms, 24 k-points, 12-point k-mesh for the optics, 368 bands, k·p interpolation between the k-points): 2.8 min on 16 vCPUs (Intel Xeon).", "r²SCAN single point with independent-particle optics (46 atoms, 24 k-points, 1 k-point for the optics, 78 empty bands): 29 s on 16 vCPUs (AMD EPYC).", "Together these used 2.3 vCPU-hours."]}}